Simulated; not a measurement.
{"formula": "Mg4Sn", "space_group": "Imma", "property": "Mössbauer parameters", "of": {"nucleus": "119Sn"}, "method": {"name": "r²SCAN", "program": "dft", "known_error": "In our tests its isomer shifts missed 27 measured ones by 0.12 mm/s on average, and its splittings were typically a quarter off, and too large for tin(II)."}, "notes": ["The parameters are for atoms at rest. Velocities are for the γ ray of 23.87 keV. The splitting has the sign of eQVzz, for the excited level's tabulated quadrupole moment Q of −132 mb (Stone, IAEA, INDC(NDS)-0833, 2021).", "The isomer shift is against CaSnO₃ or SnO₂, from the density at the nucleus by a straight line that is fitted to the measured shifts of 27 sites. How well it ranks similar crystals hasn't been tested.", "Spin–orbit coupling is left out, which can move the gradients at and beside Sn. In our tests it moved some heavy elements' by next to nothing, and Bi's in Bi₂Se₃ by over half.", "Where the asymmetry is near 1, the signs and Vzz's axis say little."], "structure": {"cell": {"a": 4.756, "b": 6.149, "c": 15.42}, "sites": [["Mg", "4a", 0, 0, 0], ["Mg", "4e", 0, 0.25, 0.3981], ["Mg", "8h", 0, 0.0075, 0.1953], ["Sn", "4e", 0, 0.25, 0.6122]], "relaxed_in": "r²SCAN", "starting_structure": "a calculated one from the Alexandria database"}, "values": {"sites": {"Sn": {"isomer_shift_mm_per_s": 2.13, "quadrupole_splitting_mm_per_s": 0.09, "Vzz_1e21_V_per_m2": 0.9, "asymmetry": 0.98}}}, "ground_state": {"method": "r²SCAN", "program": "dft", "energy_above_hull_meV_per_atom": 132, "magnetic_order": "none"}, "notes_on_the_results": {"notes": ["At Sn, a coarser mesh of k-points changes the quadrupole splitting by 0.01 mm/s.", "At Sn the asymmetry is so near 1 that the quadrupole splitting and Vzz have no sign.", "By Löwdin's projections, Sn's valence shell holds 1.83 s and 4.20 p electrons, of which the p orbital along the axis of Vzz holds 1.38 electrons, and the two across it 1.41 each on average. These counts move charge from anions to cations, so they compare only between sites with like neighbours, and to about 0.03 electron. In our tests an imbalance of under 0.2 electron followed the gradient poorly. In a few test crystals an s electron was worth about +3.6 mm/s of shift, and a p electron −0.4."]}, "run_times": {"this_property": ["r²SCAN single point with electric field gradients, 2 runs (10 atoms): 17 s (1,920 k-points) and 20 s (972 k-points) on 16 vCPUs.", "r²SCAN single point (10 atoms, 384 k-points): 36 s on 4 vCPUs (Intel Xeon).", "Together these used 12 vCPU-minutes."]}}